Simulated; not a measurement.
{"material": "amorphous Lu₁O₁.₂₉N₀.₁₄ on GaN", "family": "amorphous insulators on GaN and silicon carbide", "design": {"channel": "GaN", "host": "Lu", "guest": null, "share": 0.3, "nitrogen": 0.1}, "what": "one periodic stack of partly crystallised Lu₁O₁.₂₉N₀.₁₄ and GaN(0001), with two interfaces", "formula": "Ga120Lu43H18N127O63", "method": "Quenched from the melt with the learned potential PET-MAD, and partly relaxed in r²SCAN with the channel's inner planes held. The barriers use this stack's line-up, HSE06 edges for the channel, and dielectric-dependent PBE0 edges for the vibrating glass. The channel is two mirrored halves, whose backs are capped with hydrogen and face each other across a gap.", "check_against_measurements": {"summary": "Barriers for holes were compared with 18 photoemission values from three groups, mostly of simple oxides on GaN. A change of insulator within one group's values was 0.63 eV off, against 1.03 eV for predicting no change, but among the metal oxides alone it was hardly better than predicting no change. Barriers for electrons failed the same check (1.6 eV off, no better than no change), and oxynitrides, the interface's own dipole and the other properties are unchecked.", "properties": {"barrier for holes": {"bar": "missed, with an error in a change of 0.63 eV, where 0.5 was allowed and predicting no change gives 1.03", "least_change_taken_as_resolved": "0.65 eV"}}, "failed": {"barrier for electrons": "an error in a change of 1.63 eV, against a bar of 0.50 and 1.60 for predicting no change"}}, "known_limit": "Against 12 measured cases on GaN and SiC, ten of this method's conduction edges were within about 0.8 eV, as often high as low. MgO's was about 3 eV too low, and that of an oxide of Al and Ti 1.5 eV too high. So a change in the barrier for electrons between insulators was no better than predicting none.", "caveats": ["By our own rule, a cell is partly crystallised if its cations' strongest Bragg peak is over half a perfect crystal's. Glassy ones have 0.15 to 0.4 of it, and some lie between.", "The hybrid's gaps of these glasses can miss those of real films by about 2 eV either way. Silica's is 9.9 eV against a measured 8.9 (Afanas'ev and Stesmans, 2000), and MgO's barriers on GaN are 2.3 eV for holes and 0.1 for electrons, against a measured 1.2 and 2.8 (Supardan and colleagues, 2019)."], "quench_ps": 13.8, "partly_crystallised": true, "strongest_bragg_peak_of_the_cations": 0.557, "barriers_ev": {"electrons": 1.614, "holes": -0.594}, "r2scan_gap_at_one_k_point_ev": 1.116, "largest_force_left_ev_angstrom": 0.074, "structure_from_learned_potential": {"lattice_angstrom": [[9.567, 5.524, 0.0], [-9.567, 5.524, 0.0], [0.0, 0.0, 46.045]], "sites_fractional": [["Ga", 0.0118, 0.5027, 0.6092], ["Ga", 0.1583, 0.8307, 0.6121], ["Ga", 0.0097, 0.0119, 0.61], ["Ga", 0.1661, 0.3296, 0.6096], ["Ga", 0.3379, 0.6787, 0.6071], ["Ga", 0.3462, 0.17, 0.6095], ["Ga", 0.4889, 0.4964, 0.608], ["Ga", 0.6728, 0.8284, 0.6102], ["Ga", 0.5048, 0.9999, 0.6088], ["Ga", 0.6706, 0.3354, 0.6079], ["Ga", 0.823, 0.6504, 0.6108], ["Ga", 0.8308, 0.1675, 0.6012], ["N", 0.168, 0.6737, 0.595], ["N", 0.3327, 0.9945, 0.5967], ["N", 0.177, 0.1697, 0.5956], ["N", 0.3249, 0.5021, 0.5946], ["N", 0.512, 0.8376, 0.5948], ["N", 0.5048, 0.3376, 0.5948], ["N", 0.6628, 0.6607, 0.5953], ["N", 0.8365, 0.0011, 0.5966], ["N", 0.6651, 0.1668, 0.5932], ["N", 0.8416, 0.4986, 0.5949], ["N", 0.9906, 0.8322, 0.5973], ["N", 0.0011, 0.3314, 0.5947], ["Ga", 0.1667, 0.6683, 0.5528], ["Ga", 0.3323, 0.9983, 0.5536], ["Ga", 0.1683, 0.1671, 0.5529], ["Ga", 0.3322, 0.5003, 0.5526], ["Ga", 0.502, 0.834, 0.5526], ["Ga", 0.5003, 0.3338, 0.5525], ["Ga", 0.6665, 0.6657, 0.553], ["Ga", 0.8336, 0.9978, 0.5524], ["Ga", 0.6647, 0.1666, 0.5512], ["Ga", 0.8348, 0.5005, 0.5528], ["Ga", 0.9986, 0.8325, 0.5541], ["Ga", 0.0022, 0.3353, 0.5519], ["N", 0.0, 0.5, 0.539], ["N", 0.1667, 0.8333, 0.539], ["N", 0.0, 0.0, 0.539], ["N", 0.1667, 0.3333, 0.539], ["N", 0.3333, 0.6667, 0.539], ["N", 0.3333, 0.1667, 0.539], ["N", 0.5, 0.5, 0.539], ["N", 0.6667, 0.8333, 0.539], ["N", 0.5, 0.0, 0.539], ["N", 0.6667, 0.3333, 0.539], ["N", 0.8333, 0.6667, 0.539], ["N", 0.8333, 0.1667, 0.539], ["Ga", 0.0, 0.5, 0.4965], ["Ga", 0.1667, 0.8333, 0.4965], ["Ga", 0.0, 0.0, 0.4965], ["Ga", 0.1667, 0.3333, 0.4965], ["Ga", 0.3333, 0.6667, 0.4965], ["Ga", 0.3333, 0.1667, 0.4965], ["Ga", 0.5, 0.5, 0.4965], ["Ga", 0.6667, 0.8333, 0.4965], ["Ga", 0.5, 0.0, 0.4965], ["Ga", 0.6667, 0.3333, 0.4965], ["Ga", 0.8333, 0.6667, 0.4965], ["Ga", 0.8333, 0.1667, 0.4965], ["N", 0.1667, 0.6667, 0.4826], ["N", 0.3333, 1.0, 0.4826], ["N", 0.1667, 0.1667, 0.4826], ["N", 0.3333, 0.5, 0.4826], ["N", 0.5, 0.8333, 0.4826], ["N", 0.5, 0.3333, 0.4826], ["N", 0.6667, 0.6667, 0.4826], ["N", 0.8333, 1.0, 0.4826], ["N", 0.6667, 0.1667, 0.4826], ["N", 0.8333, 0.5, 0.4826], ["N", 0.0, 0.8333, 0.4826], ["N", 1.0, 0.3333, 0.4826], ["Ga", 0.1667, 0.6667, 0.4401], ["Ga", 0.3333, 1.0, 0.4401], ["Ga", 0.1667, 0.1667, 0.4401], ["Ga", 0.3333, 0.5, 0.4401], ["Ga", 0.5, 0.8333, 0.4401], ["Ga", 0.5, 0.3333, 0.4401], ["Ga", 0.6667, 0.6667, 0.4401], ["Ga", 0.8333, 1.0, 0.4401], ["Ga", 0.6667, 0.1667, 0.4401], ["Ga", 0.8333, 0.5, 0.4401], ["Ga", 0.0, 0.8333, 0.4401], ["Ga", 1.0, 0.3333, 0.4401], ["N", 0.0, 0.5, 0.4262], ["N", 0.1667, 0.8333, 0.4262], ["N", 0.0, 0.0, 0.4262], ["N", 0.1667, 0.3333, 0.4262], ["N", 0.3333, 0.6667, 0.4262], ["N", 0.3333, 0.1667, 0.4262], ["N", 0.5, 0.5, 0.4262], ["N", 0.6667, 0.8333, 0.4262], ["N", 0.5, 0.0, 0.4262], ["N", 0.6667, 0.3333, 0.4262], ["N", 0.8333, 0.6667, 0.4262], ["N", 0.8333, 0.1667, 0.4262], ["Ga", 0.0, 0.5, 0.3837], ["Ga", 0.1667, 0.8333, 0.3837], ["Ga", 0.0, 0.0, 0.3837], ["Ga", 0.1667, 0.3333, 0.3837], ["Ga", 0.3333, 0.6667, 0.3837], ["Ga", 0.3333, 0.1667, 0.3837], ["Ga", 0.5, 0.5, 0.3837], ["Ga", 0.6667, 0.8333, 0.3837], ["Ga", 0.5, 0.0, 0.3837], ["Ga", 0.6667, 0.3333, 0.3837], ["Ga", 0.8333, 0.6667, 0.3837], ["Ga", 0.8333, 0.1667, 0.3837], ["N", 0.1667, 0.6667, 0.3698], ["N", 0.3333, 1.0, 0.3698], ["N", 0.1667, 0.1667, 0.3698], ["N", 0.3333, 0.5, 0.3698], ["N", 0.5, 0.8333, 0.3698], ["N", 0.5, 0.3333, 0.3698], ["N", 0.6667, 0.6667, 0.3698], ["N", 0.8333, 1.0, 0.3698], ["N", 0.6667, 0.1667, 0.3698], ["N", 0.8333, 0.5, 0.3698], ["N", 0.0, 0.8333, 0.3698], ["N", 1.0, 0.3333, 0.3698], ["H", 0.3333, 1.0, 0.3477], ["H", 0.1667, 0.1667, 0.3477], ["H", 0.3333, 0.5, 0.3477], ["H", 0.5, 0.8333, 0.3477], ["H", 0.6667, 0.6667, 0.3477], ["H", 0.6667, 0.1667, 0.3477], ["H", 0.8333, 0.5, 0.3477], ["H", 0.0, 0.8333, 0.3477], ["H", 1.0, 0.3333, 0.3477], ["Ga", 0.0034, 0.4967, 0.0004], ["Ga", 0.1618, 0.8306, 0.0018], ["Ga", 0.9931, 0.9978, 0.0001], ["Ga", 0.1766, 0.3325, 0.0008], ["Ga", 0.3232, 0.6637, 0.9958], ["Ga", 0.329, 0.166, 0.9982], ["Ga", 0.5057, 0.5118, 0.9959], ["Ga", 0.664, 0.8405, 0.9993], ["Ga", 0.4974, 0.9999, 0.0072], ["Ga", 0.6501, 0.3302, 0.9992], ["Ga", 0.8333, 0.6619, 0.0109], ["Ga", 0.8307, 0.1725, 0.0006], ["N", 0.1625, 0.6654, 0.0147], ["N", 0.3301, 1.0, 0.014], ["N", 0.1616, 0.1581, 0.0143], ["N", 0.3387, 0.5078, 0.0133], ["N", 0.4943, 0.8304, 0.0133], ["N", 0.4901, 0.3372, 0.0135], ["N", 0.6701, 0.6747, 0.0143], ["N", 0.83, 0.0041, 0.0138], ["N", 0.6619, 0.1698, 0.0148], ["N", 0.8296, 0.4913, 0.0137], ["N", 0.9969, 0.8345, 0.0159], ["N", 0.0041, 0.3316, 0.014], ["Ga", 0.1672, 0.666, 0.0565], ["Ga", 0.3319, 0.001, 0.0572], ["Ga", 0.1664, 0.1659, 0.0564], ["Ga", 0.3347, 0.5016, 0.0554], ["Ga", 0.4985, 0.8305, 0.0566], ["Ga", 0.4978, 0.3343, 0.0557], ["Ga", 0.6635, 0.6669, 0.0573], ["Ga", 0.8332, 0.0005, 0.0563], ["Ga", 0.6676, 0.1683, 0.0574], ["Ga", 0.8332, 0.4957, 0.0575], ["Ga", 0.0019, 0.8362, 0.0582], ["Ga", 0.0015, 0.3329, 0.0564], ["N", 0.0, 0.5, 0.0703], ["N", 0.1667, 0.8333, 0.0703], ["N", 0.0, 0.0, 0.0703], ["N", 0.1667, 0.3333, 0.0703], ["N", 0.3333, 0.6667, 0.0703], ["N", 0.3333, 0.1667, 0.0703], ["N", 0.5, 0.5, 0.0703], ["N", 0.6667, 0.8333, 0.0703], ["N", 0.5, 0.0, 0.0703], ["N", 0.6667, 0.3333, 0.0703], ["N", 0.8333, 0.6667, 0.0703], ["N", 0.8333, 0.1667, 0.0703], ["Ga", 0.0, 0.5, 0.1128], ["Ga", 0.1667, 0.8333, 0.1128], ["Ga", 0.0, 0.0, 0.1128], ["Ga", 0.1667, 0.3333, 0.1128], ["Ga", 0.3333, 0.6667, 0.1128], ["Ga", 0.3333, 0.1667, 0.1128], ["Ga", 0.5, 0.5, 0.1128], ["Ga", 0.6667, 0.8333, 0.1128], ["Ga", 0.5, 0.0, 0.1128], ["Ga", 0.6667, 0.3333, 0.1128], ["Ga", 0.8333, 0.6667, 0.1128], ["Ga", 0.8333, 0.1667, 0.1128], ["N", 0.1667, 0.6667, 0.1267], ["N", 0.3333, 1.0, 0.1267], ["N", 0.1667, 0.1667, 0.1267], ["N", 0.3333, 0.5, 0.1267], ["N", 0.5, 0.8333, 0.1267], ["N", 0.5, 0.3333, 0.1267], ["N", 0.6667, 0.6667, 0.1267], ["N", 0.8333, 1.0, 0.1267], ["N", 0.6667, 0.1667, 0.1267], ["N", 0.8333, 0.5, 0.1267], ["N", 0.0, 0.8333, 0.1267], ["N", 1.0, 0.3333, 0.1267], ["Ga", 0.1667, 0.6667, 0.1692], ["Ga", 0.3333, 1.0, 0.1692], ["Ga", 0.1667, 0.1667, 0.1692], ["Ga", 0.3333, 0.5, 0.1692], ["Ga", 0.5, 0.8333, 0.1692], ["Ga", 0.5, 0.3333, 0.1692], ["Ga", 0.6667, 0.6667, 0.1692], ["Ga", 0.8333, 1.0, 0.1692], ["Ga", 0.6667, 0.1667, 0.1692], ["Ga", 0.8333, 0.5, 0.1692], ["Ga", 0.0, 0.8333, 0.1692], ["Ga", 1.0, 0.3333, 0.1692], ["N", 0.0, 0.5, 0.1831], ["N", 0.1667, 0.8333, 0.1831], ["N", 0.0, 0.0, 0.1831], ["N", 0.1667, 0.3333, 0.1831], ["N", 0.3333, 0.6667, 0.1831], ["N", 0.3333, 0.1667, 0.1831], ["N", 0.5, 0.5, 0.1831], ["N", 0.6667, 0.8333, 0.1831], ["N", 0.5, 0.0, 0.1831], ["N", 0.6667, 0.3333, 0.1831], ["N", 0.8333, 0.6667, 0.1831], ["N", 0.8333, 0.1667, 0.1831], ["Ga", 0.0, 0.5, 0.2256], ["Ga", 0.1667, 0.8333, 0.2256], ["Ga", 0.0, 0.0, 0.2256], ["Ga", 0.1667, 0.3333, 0.2256], ["Ga", 0.3333, 0.6667, 0.2256], ["Ga", 0.3333, 0.1667, 0.2256], ["Ga", 0.5, 0.5, 0.2256], ["Ga", 0.6667, 0.8333, 0.2256], ["Ga", 0.5, 0.0, 0.2256], ["Ga", 0.6667, 0.3333, 0.2256], ["Ga", 0.8333, 0.6667, 0.2256], ["Ga", 0.8333, 0.1667, 0.2256], ["N", 0.1667, 0.6667, 0.2395], ["N", 0.3333, 1.0, 0.2395], ["N", 0.1667, 0.1667, 0.2395], ["N", 0.3333, 0.5, 0.2395], ["N", 0.5, 0.8333, 0.2395], ["N", 0.5, 0.3333, 0.2395], ["N", 0.6667, 0.6667, 0.2395], ["N", 0.8333, 1.0, 0.2395], ["N", 0.6667, 0.1667, 0.2395], ["N", 0.8333, 0.5, 0.2395], ["N", 0.0, 0.8333, 0.2395], ["N", 1.0, 0.3333, 0.2395], ["H", 0.3333, 1.0, 0.2617], ["H", 0.1667, 0.1667, 0.2617], ["H", 0.3333, 0.5, 0.2617], ["H", 0.5, 0.8333, 0.2617], ["H", 0.6667, 0.6667, 0.2617], ["H", 0.6667, 0.1667, 0.2617], ["H", 0.8333, 0.5, 0.2617], ["H", 0.0, 0.8333, 0.2617], ["H", 1.0, 0.3333, 0.2617], ["O", 0.5606, 0.0198, 0.6473], ["N", 0.3648, 0.2848, 0.7645], ["O", 0.9247, 0.121, 0.7253], ["O", 0.2268, 0.1751, 0.7074], ["O", 0.9634, 0.9628, 0.9595], ["N", 0.7612, 0.3624, 0.8948], ["Lu", 0.973, 0.9645, 0.7456], ["Lu", 0.7873, 0.7305, 0.9493], ["O", 0.026, 0.0398, 0.6513], ["Lu", 0.9136, 0.8262, 0.6633], ["O", 0.1454, 0.3173, 0.6491], ["N", 0.2971, 0.6644, 0.9558], ["Lu", 0.8017, 0.3658, 0.9399], ["O", 0.2175, 0.961, 0.8494], ["N", 0.5619, 0.5592, 0.9561], ["N", 0.338, 0.9757, 0.7016], ["O", 0.8849, 0.6301, 0.863], ["Lu", 0.7168, 0.5381, 0.8948], ["O", 0.0825, 0.0648, 0.7848], ["Lu", 0.8859, 0.6283, 0.8137], ["Lu", 0.6689, 0.8329, 0.8722], ["O", 0.8618, 0.3505, 0.7576], ["O", 0.6988, 0.0056, 0.9008], ["Lu", 0.4196, 0.3552, 0.9368], ["Lu", 0.5806, 0.6845, 0.7899], ["Lu", 0.3106, 0.1762, 0.8684], ["O", 0.2381, 0.3233, 0.8608], ["Lu", 0.1716, 0.9306, 0.8007], ["O", 0.6947, 0.8127, 0.652], ["O", 0.3413, 0.4828, 0.9139], ["Lu", 0.2225, 0.0348, 0.6735], ["O", 0.1239, 0.8263, 0.9636], ["O", 0.579, 0.2132, 0.7482], ["Lu", 0.4383, 0.7484, 0.735], ["O", 0.4469, 0.7879, 0.7818], ["O", 0.3889, 0.1695, 0.6484], ["N", 0.7928, 0.6103, 0.6517], ["O", 0.6928, 0.3169, 0.6463], ["O", 0.5947, 0.9399, 0.7147], ["Lu", 0.55, 0.1625, 0.6751], ["Lu", 0.6814, 0.1567, 0.8772], ["Lu", 0.8808, 0.9747, 0.8113], ["O", 0.8886, 0.9686, 0.8599], ["O", 0.6197, 0.3224, 0.9605], ["O", 0.0966, 0.7108, 0.7966], ["Lu", 0.5455, 0.9701, 0.8074], ["O", 0.6531, 0.5176, 0.8044], ["Lu", 0.3137, 0.5509, 0.8697], ["O", 0.9634, 0.8413, 0.823], ["O", 0.1245, 0.4195, 0.7803], ["O", 0.0061, 0.4782, 0.9603], ["O", 0.1128, 0.8355, 0.6512], ["O", 0.4558, 0.6456, 0.6942], ["Lu", 0.5392, 0.8499, 0.6715], ["Lu", 0.5147, 0.27, 0.7896], ["O", 0.8599, 0.5942, 0.9337], ["Lu", 0.2429, 0.6301, 0.7993], ["Lu", 0.9445, 0.4654, 0.8676], ["O", 0.4433, 0.7577, 0.8895], ["Lu", 0.7375, 0.1272, 0.7382], ["O", 0.9901, 0.8686, 0.7045], ["Lu", 0.2631, 0.5207, 0.6661], ["O", 0.482, 0.3287, 0.8933], ["O", 0.5755, 0.4356, 0.7071], ["O", 0.8069, 0.1825, 0.9616], ["O", 0.3222, 0.145, 0.9582], ["Lu", 0.9129, 0.2943, 0.8016], ["O", 0.4741, 0.5925, 0.7511], ["Lu", 0.4738, 0.6892, 0.9328], ["O", 0.7486, 0.2772, 0.7003], ["Lu", 0.225, 0.2982, 0.8001], ["O", 0.3877, 0.2536, 0.8257], ["O", 0.1242, 0.0715, 0.8948], ["O", 0.6706, 0.8504, 0.959], ["Lu", 0.0648, 0.1979, 0.6883], ["O", 0.4365, 0.4842, 0.6466], ["Lu", 0.3452, 0.0907, 0.7411], ["O", 0.1714, 0.8473, 0.9041], ["O", 0.6514, 0.8541, 0.8252], ["O", 0.3547, 0.7187, 0.6463], ["O", 0.8672, 0.2456, 0.855], ["O", 0.1796, 0.4063, 0.7076], ["Lu", 0.8374, 0.0476, 0.9351], ["O", 0.3999, 0.0395, 0.7888], ["Lu", 0.1452, 0.4155, 0.9344], ["Lu", 0.1325, 0.7828, 0.7173], ["O", 0.1463, 0.9111, 0.7519], ["O", 0.5814, 0.6088, 0.8727], ["O", 0.0479, 0.5047, 0.6487], ["O", 0.5069, 0.017, 0.8512], ["O", 0.9502, 0.5589, 0.7128], ["Lu", 0.0178, 0.1847, 0.8696], ["O", 0.7392, 0.0964, 0.7868], ["O", 0.7963, 0.784, 0.9067], ["O", 0.7942, 0.8399, 0.772], ["O", 0.8929, 0.4483, 0.8221], ["N", 0.3832, 0.5362, 0.8187], ["Lu", 0.504, 0.4659, 0.8392], ["O", 0.221, 0.6692, 0.739], ["O", 0.2228, 0.3236, 0.9631], ["O", 0.02, 0.198, 0.8209], ["O", 0.1195, 0.5362, 0.8977], ["Lu", 0.7332, 0.4077, 0.7309], ["Lu", 0.1509, 0.9929, 0.9358], ["Lu", 0.3152, 0.848, 0.8702], ["O", 0.233, 0.667, 0.8448], ["Lu", 0.0061, 0.8641, 0.8699], ["O", 0.9893, 0.2327, 0.9135], ["Lu", 0.8683, 0.473, 0.6691], ["Lu", 0.6011, 0.5795, 0.6736], ["Lu", 0.1169, 0.6764, 0.9344], ["Lu", 0.0631, 0.4587, 0.7375], ["Lu", 0.3794, 0.4036, 0.7272]]}, "structure_after_r2scan": {"lattice_angstrom": [[9.567, 5.524, 0.0], [-9.567, 5.524, 0.0], [0.0, 0.0, 46.045]], "sites_fractional": [["Ga", 0.0117, 0.5023, 0.6094], ["Ga", 0.1584, 0.8304, 0.6119], ["Ga", 0.0098, 0.0113, 0.6102], ["Ga", 0.1662, 0.329, 0.6098], ["Ga", 0.3379, 0.678, 0.6073], ["Ga", 0.3479, 0.1701, 0.6097], ["Ga", 0.4894, 0.4962, 0.6082], ["Ga", 0.6731, 0.8284, 0.6104], ["Ga", 0.5053, 0.9993, 0.609], ["Ga", 0.6715, 0.3348, 0.6084], ["Ga", 0.8229, 0.6499, 0.6111], ["Ga", 0.8299, 0.1673, 0.6023], ["N", 0.1683, 0.6732, 0.5949], ["N", 0.3333, 0.9943, 0.5966], ["N", 0.178, 0.1694, 0.5956], ["N", 0.3252, 0.5016, 0.5946], ["N", 0.5118, 0.837, 0.5947], ["N", 0.5061, 0.3379, 0.5948], ["N", 0.6627, 0.6606, 0.5953], ["N", 0.8368, 0.0014, 0.5965], ["N", 0.6648, 0.1662, 0.5931], ["N", 0.8417, 0.4982, 0.5949], ["N", 0.9911, 0.8324, 0.5969], ["N", 0.0008, 0.3306, 0.5947], ["Ga", 0.1667, 0.6683, 0.553], ["Ga", 0.3324, 0.9983, 0.5539], ["Ga", 0.1686, 0.1671, 0.5533], ["Ga", 0.3321, 0.5003, 0.5528], ["Ga", 0.5021, 0.8341, 0.5528], ["Ga", 0.5006, 0.334, 0.5529], ["Ga", 0.6665, 0.6657, 0.5533], ["Ga", 0.8336, 0.9982, 0.5528], ["Ga", 0.6649, 0.1667, 0.5515], ["Ga", 0.8348, 0.5005, 0.5531], ["Ga", 0.9984, 0.8325, 0.5543], ["Ga", 0.0018, 0.335, 0.5523], ["N", 0.0, 0.5, 0.539], ["N", 0.1667, 0.8333, 0.539], ["N", 0.0, 0.0, 0.539], ["N", 0.1667, 0.3333, 0.539], ["N", 0.3333, 0.6667, 0.539], ["N", 0.3333, 0.1667, 0.539], ["N", 0.5, 0.5, 0.539], ["N", 0.6667, 0.8333, 0.539], ["N", 0.5, 0.0, 0.539], ["N", 0.6667, 0.3333, 0.539], ["N", 0.8333, 0.6667, 0.539], ["N", 0.8333, 0.1667, 0.539], ["Ga", 0.0, 0.5, 0.4965], ["Ga", 0.1667, 0.8333, 0.4965], ["Ga", 0.0, 0.0, 0.4965], ["Ga", 0.1667, 0.3333, 0.4965], ["Ga", 0.3333, 0.6667, 0.4965], ["Ga", 0.3333, 0.1667, 0.4965], ["Ga", 0.5, 0.5, 0.4965], ["Ga", 0.6667, 0.8333, 0.4965], ["Ga", 0.5, 0.0, 0.4965], ["Ga", 0.6667, 0.3333, 0.4965], ["Ga", 0.8333, 0.6667, 0.4965], ["Ga", 0.8333, 0.1667, 0.4965], ["N", 0.1667, 0.6667, 0.4826], ["N", 0.3333, 1.0, 0.4826], ["N", 0.1667, 0.1667, 0.4826], ["N", 0.3333, 0.5, 0.4826], ["N", 0.5, 0.8333, 0.4826], ["N", 0.5, 0.3333, 0.4826], ["N", 0.6667, 0.6667, 0.4826], ["N", 0.8333, 1.0, 0.4826], ["N", 0.6667, 0.1667, 0.4826], ["N", 0.8333, 0.5, 0.4826], ["N", 0.0, 0.8333, 0.4826], ["N", 1.0, 0.3333, 0.4826], ["Ga", 0.1667, 0.6667, 0.4401], ["Ga", 0.3333, 1.0, 0.4401], ["Ga", 0.1667, 0.1667, 0.4401], ["Ga", 0.3333, 0.5, 0.4401], ["Ga", 0.5, 0.8333, 0.4401], ["Ga", 0.5, 0.3333, 0.4401], ["Ga", 0.6667, 0.6667, 0.4401], ["Ga", 0.8333, 1.0, 0.4401], ["Ga", 0.6667, 0.1667, 0.4401], ["Ga", 0.8333, 0.5, 0.4401], ["Ga", 0.0, 0.8333, 0.4401], ["Ga", 1.0, 0.3333, 0.4401], ["N", 0.0, 0.5, 0.4262], ["N", 0.1667, 0.8333, 0.4262], ["N", 0.0, 0.0, 0.4262], ["N", 0.1667, 0.3333, 0.4262], ["N", 0.3333, 0.6667, 0.4262], ["N", 0.3333, 0.1667, 0.4262], ["N", 0.5, 0.5, 0.4262], ["N", 0.6667, 0.8333, 0.4262], ["N", 0.5, 0.0, 0.4262], ["N", 0.6667, 0.3333, 0.4262], ["N", 0.8333, 0.6667, 0.4262], ["N", 0.8333, 0.1667, 0.4262], ["Ga", 0.0, 0.5, 0.3837], ["Ga", 0.1667, 0.8333, 0.3837], ["Ga", 0.0, 0.0, 0.3837], ["Ga", 0.1667, 0.3333, 0.3837], ["Ga", 0.3333, 0.6667, 0.3837], ["Ga", 0.3333, 0.1667, 0.3837], ["Ga", 0.5, 0.5, 0.3837], ["Ga", 0.6667, 0.8333, 0.3837], ["Ga", 0.5, 0.0, 0.3837], ["Ga", 0.6667, 0.3333, 0.3837], ["Ga", 0.8333, 0.6667, 0.3837], ["Ga", 0.8333, 0.1667, 0.3837], ["N", 0.1667, 0.6667, 0.3698], ["N", 0.3333, 1.0, 0.3698], ["N", 0.1667, 0.1667, 0.3698], ["N", 0.3333, 0.5, 0.3698], ["N", 0.5, 0.8333, 0.3698], ["N", 0.5, 0.3333, 0.3698], ["N", 0.6667, 0.6667, 0.3698], ["N", 0.8333, 1.0, 0.3698], ["N", 0.6667, 0.1667, 0.3698], ["N", 0.8333, 0.5, 0.3698], ["N", 0.0, 0.8333, 0.3698], ["N", 1.0, 0.3333, 0.3698], ["H", 0.3333, 1.0, 0.3477], ["H", 0.1667, 0.1667, 0.3477], ["H", 0.3333, 0.5, 0.3477], ["H", 0.5, 0.8333, 0.3477], ["H", 0.6667, 0.6667, 0.3477], ["H", 0.6667, 0.1667, 0.3477], ["H", 0.8333, 0.5, 0.3477], ["H", 0.0, 0.8333, 0.3477], ["H", 1.0, 0.3333, 0.3477], ["Ga", 0.0045, 0.4961, 0.0001], ["Ga", 0.1621, 0.8299, 0.0015], ["Ga", 0.9947, 0.998, 0.9999], ["Ga", 0.1781, 0.3326, 0.0006], ["Ga", 0.3244, 0.6639, 0.9954], ["Ga", 0.3303, 0.1659, 0.9979], ["Ga", 0.5073, 0.5121, 0.9954], ["Ga", 0.6656, 0.8396, 0.999], ["Ga", 0.4988, 0.0001, 0.0064], ["Ga", 0.651, 0.3294, 0.9987], ["Ga", 0.8339, 0.662, 0.0106], ["Ga", 0.8316, 0.1715, 0.0004], ["N", 0.1632, 0.6652, 0.0146], ["N", 0.3311, 0.9994, 0.0138], ["N", 0.1632, 0.1582, 0.0143], ["N", 0.3398, 0.5076, 0.0133], ["N", 0.4962, 0.8312, 0.0132], ["N", 0.4914, 0.3365, 0.0133], ["N", 0.6707, 0.6742, 0.0145], ["N", 0.8313, 0.0035, 0.0138], ["N", 0.6632, 0.1697, 0.0148], ["N", 0.8305, 0.4916, 0.0136], ["N", 0.9976, 0.8345, 0.0159], ["N", 0.0052, 0.331, 0.014], ["Ga", 0.1673, 0.666, 0.0562], ["Ga", 0.3323, 0.001, 0.0567], ["Ga", 0.1666, 0.166, 0.0561], ["Ga", 0.3348, 0.5017, 0.0551], ["Ga", 0.4985, 0.8307, 0.0562], ["Ga", 0.4978, 0.3343, 0.0553], ["Ga", 0.6635, 0.6669, 0.057], ["Ga", 0.8332, 0.0005, 0.056], ["Ga", 0.6674, 0.1682, 0.057], ["Ga", 0.8333, 0.4956, 0.057], ["Ga", 0.0018, 0.8362, 0.0579], ["Ga", 0.0017, 0.3328, 0.0561], ["N", 0.0, 0.5, 0.0703], ["N", 0.1667, 0.8333, 0.0703], ["N", 0.0, 0.0, 0.0703], ["N", 0.1667, 0.3333, 0.0703], ["N", 0.3333, 0.6667, 0.0703], ["N", 0.3333, 0.1667, 0.0703], ["N", 0.5, 0.5, 0.0703], ["N", 0.6667, 0.8333, 0.0703], ["N", 0.5, 0.0, 0.0703], ["N", 0.6667, 0.3333, 0.0703], ["N", 0.8333, 0.6667, 0.0703], ["N", 0.8333, 0.1667, 0.0703], ["Ga", 0.0, 0.5, 0.1128], ["Ga", 0.1667, 0.8333, 0.1128], ["Ga", 0.0, 0.0, 0.1128], ["Ga", 0.1667, 0.3333, 0.1128], ["Ga", 0.3333, 0.6667, 0.1128], ["Ga", 0.3333, 0.1667, 0.1128], ["Ga", 0.5, 0.5, 0.1128], ["Ga", 0.6667, 0.8333, 0.1128], ["Ga", 0.5, 0.0, 0.1128], ["Ga", 0.6667, 0.3333, 0.1128], ["Ga", 0.8333, 0.6667, 0.1128], ["Ga", 0.8333, 0.1667, 0.1128], ["N", 0.1667, 0.6667, 0.1267], ["N", 0.3333, 1.0, 0.1267], ["N", 0.1667, 0.1667, 0.1267], ["N", 0.3333, 0.5, 0.1267], ["N", 0.5, 0.8333, 0.1267], ["N", 0.5, 0.3333, 0.1267], ["N", 0.6667, 0.6667, 0.1267], ["N", 0.8333, 1.0, 0.1267], ["N", 0.6667, 0.1667, 0.1267], ["N", 0.8333, 0.5, 0.1267], ["N", 0.0, 0.8333, 0.1267], ["N", 1.0, 0.3333, 0.1267], ["Ga", 0.1667, 0.6667, 0.1692], ["Ga", 0.3333, 1.0, 0.1692], ["Ga", 0.1667, 0.1667, 0.1692], ["Ga", 0.3333, 0.5, 0.1692], ["Ga", 0.5, 0.8333, 0.1692], ["Ga", 0.5, 0.3333, 0.1692], ["Ga", 0.6667, 0.6667, 0.1692], ["Ga", 0.8333, 1.0, 0.1692], ["Ga", 0.6667, 0.1667, 0.1692], ["Ga", 0.8333, 0.5, 0.1692], ["Ga", 0.0, 0.8333, 0.1692], ["Ga", 1.0, 0.3333, 0.1692], ["N", 0.0, 0.5, 0.1831], ["N", 0.1667, 0.8333, 0.1831], ["N", 0.0, 0.0, 0.1831], ["N", 0.1667, 0.3333, 0.1831], ["N", 0.3333, 0.6667, 0.1831], ["N", 0.3333, 0.1667, 0.1831], ["N", 0.5, 0.5, 0.1831], ["N", 0.6667, 0.8333, 0.1831], ["N", 0.5, 0.0, 0.1831], ["N", 0.6667, 0.3333, 0.1831], ["N", 0.8333, 0.6667, 0.1831], ["N", 0.8333, 0.1667, 0.1831], ["Ga", 0.0, 0.5, 0.2256], ["Ga", 0.1667, 0.8333, 0.2256], ["Ga", 0.0, 0.0, 0.2256], ["Ga", 0.1667, 0.3333, 0.2256], ["Ga", 0.3333, 0.6667, 0.2256], ["Ga", 0.3333, 0.1667, 0.2256], ["Ga", 0.5, 0.5, 0.2256], ["Ga", 0.6667, 0.8333, 0.2256], ["Ga", 0.5, 0.0, 0.2256], ["Ga", 0.6667, 0.3333, 0.2256], ["Ga", 0.8333, 0.6667, 0.2256], ["Ga", 0.8333, 0.1667, 0.2256], ["N", 0.1667, 0.6667, 0.2395], ["N", 0.3333, 1.0, 0.2395], ["N", 0.1667, 0.1667, 0.2395], ["N", 0.3333, 0.5, 0.2395], ["N", 0.5, 0.8333, 0.2395], ["N", 0.5, 0.3333, 0.2395], ["N", 0.6667, 0.6667, 0.2395], ["N", 0.8333, 1.0, 0.2395], ["N", 0.6667, 0.1667, 0.2395], ["N", 0.8333, 0.5, 0.2395], ["N", 0.0, 0.8333, 0.2395], ["N", 1.0, 0.3333, 0.2395], ["H", 0.3333, 1.0, 0.2617], ["H", 0.1667, 0.1667, 0.2617], ["H", 0.3333, 0.5, 0.2617], ["H", 0.5, 0.8333, 0.2617], ["H", 0.6667, 0.6667, 0.2617], ["H", 0.6667, 0.1667, 0.2617], ["H", 0.8333, 0.5, 0.2617], ["H", 0.0, 0.8333, 0.2617], ["H", 1.0, 0.3333, 0.2617], ["O", 0.5664, 0.0188, 0.6469], ["N", 0.3685, 0.2828, 0.7641], ["O", 0.9247, 0.1142, 0.7251], ["O", 0.2283, 0.1733, 0.7068], ["O", 0.9665, 0.9637, 0.9596], ["N", 0.765, 0.3609, 0.8948], ["Lu", 0.9747, 0.96, 0.7458], ["Lu", 0.7938, 0.73, 0.949], ["O", 0.025, 0.0386, 0.6509], ["Lu", 0.9145, 0.8256, 0.6638], ["O", 0.1456, 0.3174, 0.6491], ["N", 0.3, 0.6657, 0.9555], ["Lu", 0.8039, 0.3624, 0.9398], ["O", 0.2194, 0.9559, 0.8494], ["N", 0.5659, 0.5579, 0.956], ["N", 0.3421, 0.9763, 0.7006], ["O", 0.8884, 0.6266, 0.8631], ["Lu", 0.7206, 0.5353, 0.8947], ["O", 0.0845, 0.0601, 0.7846], ["Lu", 0.8881, 0.6246, 0.8132], ["Lu", 0.6685, 0.8288, 0.8717], ["O", 0.8644, 0.3472, 0.7578], ["O", 0.6998, 0.0017, 0.9007], ["Lu", 0.4231, 0.3541, 0.9363], ["Lu", 0.5807, 0.6775, 0.7905], ["Lu", 0.3117, 0.1718, 0.8683], ["O", 0.2395, 0.3184, 0.8619], ["Lu", 0.1749, 0.9277, 0.8006], ["O", 0.6958, 0.8131, 0.6515], ["O", 0.3449, 0.4809, 0.9142], ["Lu", 0.2282, 0.0355, 0.673], ["O", 0.1207, 0.8226, 0.9636], ["O", 0.5821, 0.2096, 0.7477], ["Lu", 0.4418, 0.749, 0.7358], ["O", 0.4455, 0.7819, 0.7824], ["O", 0.396, 0.17, 0.648], ["N", 0.7928, 0.6092, 0.6516], ["O", 0.6981, 0.3133, 0.6462], ["O", 0.5968, 0.9397, 0.7145], ["Lu", 0.5544, 0.1589, 0.6759], ["Lu", 0.6829, 0.1532, 0.8771], ["Lu", 0.8826, 0.9698, 0.8113], ["O", 0.8893, 0.9646, 0.8598], ["O", 0.6199, 0.3173, 0.9601], ["O", 0.0994, 0.7085, 0.7957], ["Lu", 0.5482, 0.9672, 0.8073], ["O", 0.6542, 0.5111, 0.8041], ["Lu", 0.3173, 0.5467, 0.8696], ["O", 0.9667, 0.8376, 0.8231], ["O", 0.1275, 0.4165, 0.7802], ["O", 0.0096, 0.4741, 0.9605], ["O", 0.1131, 0.8363, 0.6505], ["O", 0.4571, 0.6444, 0.6941], ["Lu", 0.5403, 0.8478, 0.6718], ["Lu", 0.5171, 0.2693, 0.7896], ["O", 0.8632, 0.5908, 0.9344], ["Lu", 0.2432, 0.624, 0.8005], ["Lu", 0.9504, 0.4641, 0.8675], ["O", 0.446, 0.7553, 0.8892], ["Lu", 0.7402, 0.1258, 0.7384], ["O", 0.9864, 0.8606, 0.7049], ["Lu", 0.2625, 0.5192, 0.6669], ["O", 0.4842, 0.3245, 0.8929], ["O", 0.5779, 0.4334, 0.7071], ["O", 0.8053, 0.1769, 0.9616], ["O", 0.3244, 0.1431, 0.9582], ["Lu", 0.9145, 0.2897, 0.8018], ["O", 0.4783, 0.5923, 0.751], ["Lu", 0.4765, 0.6888, 0.9327], ["O", 0.7534, 0.2772, 0.7004], ["Lu", 0.2273, 0.2938, 0.7999], ["O", 0.3852, 0.2469, 0.8253], ["O", 0.1243, 0.067, 0.8948], ["O", 0.6728, 0.8484, 0.959], ["Lu", 0.0656, 0.1944, 0.6888], ["O", 0.4374, 0.4828, 0.6466], ["Lu", 0.3489, 0.089, 0.741], ["O", 0.1757, 0.8459, 0.9045], ["O", 0.653, 0.8502, 0.8249], ["O", 0.3554, 0.7164, 0.6462], ["O", 0.8669, 0.2417, 0.8544], ["O", 0.1787, 0.4023, 0.7076], ["Lu", 0.8388, 0.0446, 0.9346], ["O", 0.4034, 0.0376, 0.7887], ["Lu", 0.1467, 0.412, 0.9339], ["Lu", 0.1359, 0.7822, 0.7168], ["O", 0.1503, 0.9087, 0.7514], ["O", 0.5835, 0.6056, 0.8731], ["O", 0.0485, 0.5058, 0.6487], ["O", 0.5086, 0.0116, 0.8511], ["O", 0.9514, 0.5571, 0.7133], ["Lu", 0.0186, 0.1803, 0.8694], ["O", 0.7421, 0.0902, 0.7863], ["O", 0.8013, 0.783, 0.9066], ["O", 0.7975, 0.8306, 0.772], ["O", 0.906, 0.4515, 0.8219], ["N", 0.3846, 0.5305, 0.8191], ["Lu", 0.5059, 0.4597, 0.8397], ["O", 0.2254, 0.668, 0.7365], ["O", 0.2262, 0.323, 0.9632], ["O", 0.0227, 0.194, 0.8207], ["O", 0.1238, 0.5365, 0.8983], ["Lu", 0.7365, 0.4074, 0.7317], ["Lu", 0.153, 0.991, 0.9356], ["Lu", 0.3166, 0.844, 0.8704], ["O", 0.2309, 0.6605, 0.8456], ["Lu", 0.0074, 0.8597, 0.8697], ["O", 0.9893, 0.2302, 0.9134], ["Lu", 0.8691, 0.4719, 0.6698], ["Lu", 0.6008, 0.5778, 0.6741], ["Lu", 0.1171, 0.6734, 0.9342], ["Lu", 0.0666, 0.4581, 0.7379], ["Lu", 0.3821, 0.4019, 0.7276]]}, "definitions": "The barrier for holes is the channel's valence edge less the insulator's, and that for electrons is the insulator's conduction edge less the channel's. By our own rule, the glass's valence edge passes over one filled level for every 20 anions, which in oxides usually puts it 0.2 to 0.7 eV under the highest, and with nitrogen can put it further. Its conduction edge passes over up to as many empty levels that are spread over fewer than ten atoms.", "run_times": ["r²SCAN and HSE06 on the channel's crystal (4 atoms): 11 s on 16 vCPUs (Intel Xeon).", "melt, quench and vibrations of the glass with PET-MAD, 6 runs (102 atoms): 1,807 to 3,813 s each on 4 vCPUs (AMD EPYC).", "r²SCAN relaxation of the glass in the DFT code, 6 runs (102 atoms): 217 to 695 s each on 16 vCPUs (AMD EPYC).", "levels of the glass in the DFT code, once with HSE06 and twice with dielectric-dependent PBE0, 6 runs (102 atoms): 584 to 1,230 s each on 16 vCPUs (AMD EPYC, Intel Xeon).", "melt and quench of the insulator on the channel with PET-MAD, 10 runs (281 atoms): 1,352 to 1,628 s each on 16 vCPUs (AMD EPYC).", "r²SCAN relaxation of the stack in the DFT code, 10 runs (371 atoms): 505 to 1,163 s each on 16 vCPUs (AMD EPYC, Intel Xeon)."]}